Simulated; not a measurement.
{"step": "NbCl5* → NbCl4* + Cl*", "covered_by": "H*, 15 in the cell, or 9.8 a nm²", "face": "NbSi₂(10-12)", "about": "Part of a network of reactions for the thermal atomic layer deposition of NbSi2 on itself. The slab was cut from the crystal at rev-vdW-DF2's lattice (a = 4.810, c = 6.607 Å), and is 7.6 Å thick, with its lowest 52% of atoms held and Si outermost. In rev-vdW-DF2 it had the lowest surface energy, by only 1 to 3%, of 24 endings of 6 low-index faces that aren't polar, each in its smallest cell, at chemical potentials midway between those of the film's equilibria with its two neighbouring solids. In rev-vdW-DF2's tests of this slab with Cl, CO and an adatom, a finer k-mesh than the energies' moved an energy of adsorption by up to 0.006 eV (0.5%), a wider cell (where the site was the same) by 0.01 eV (1.0%), and more held layers by 0.03 eV (2.5%), where the percentages are of those energies' mean size.", "method": "Plane-wave PAW DFT in our DFT code. rev-vdW-DF2 made the structures and vibrations, from starts that learned potentials proposed, and r²SCAN+rVV10, optB88-vdW and RPBE are single points on those structures. optB88-vdW is close kin to rev-vdW-DF2, so their agreement shows little. RPBE has no dispersion, so it binds large fragments too weakly, to the slab and to each other. A star marks what is adsorbed. Energies are electronic, with no zero-point energy unless they say so. PET-MAD ran with D3 dispersion. The slab is Nb27Si60, with its lowest 45 atoms held, in a cell of 1.53 nm² by 25 Å, with a dipole correction. Its k-mesh is 2×2 shifted for structures and 3×3 shifted for energies, which are extrapolated from a Gaussian smearing of 0.2 eV. Each energy had a search for lower electronic states. rev-vdW-DF2's also tested for a magnet, and the other methods have spin only where it found one. In a bond or a structure the slab's atoms are marked (s) and the layer's (l), and z is from the slab's highest atom under the layer alone. Atoms count as bonded within 1.22 times the sum of their covalent radii plus 0.1 Å, and hollows of different stacking aren't told apart. Wavenumbers are with the slab held still, so by the reduced mass the stretch of a bond to one of its atoms is too low, by up to about half where that atom is much the lighter. The layer is held still too, so the stretch of a heavy atom's bond to one of its light atoms can be several times too low. The layer's copies are spectators, and whatever the equation names is added to them. Every structure has that same count, which stay whole on the slab but are arranged anew, and its energy is taken against the layer alone, as its own search arranged it, which needn't be the lowest way. What is added can squeeze the spectators into the rest of a small cell, which can cost more than on a wide face at this coverage. Only a metal atom that is added, bare or in a complex, may bond to spectators, and not if one of its ligands is their like. Any other bond to one counts as another species, and so as another step. Whether such a layer would form, or last at a process's temperature, isn't tested here. Each reactant and product is at its lowest found, in a cell of its own with the whole layer. But NbCl5* was sought by landing the free molecule, so a lower form may lie behind a barrier. A path may pass through such a form, and the values still count from the given one.", "the_layer_alone_in_rev-vdW-DF2": {"copies_by_their_bonds": {"H to 1 Nb and 1 Si": 12, "H to 1 Si": 3}}, "search": "The learned potential PET-MAD began 18 scans and 40 guesses with the bonds half made, tried tops in 64 further arrangements of the spectators, and refined the lowest. DFT tried 3 of its lowest paths, and a lower one may exist. Moves between sites, of the spectators too, are taken to be faster than the step.", "known_errors": ["Against 15 barriers of small molecules on Ru, Rh, Ir and NiAl, derived from measurements (three are those of functionals that match molecular beams, one of them RPBE), the mean absolute error was 0.41 eV (46% of the mean size) in rev-vdW-DF2, 0.50 (55%) in r²SCAN+rVV10, 0.35 (39%) in optB88-vdW and 0.16 (18%) in RPBE. On average rev-vdW-DF2 put the 7 from the gas 0.56 eV (77%) too low, the 5 splittings on the surface 0.29 eV (31%) too low and the 3 recombinations 0.28 eV (22%) too high. In rev-vdW-DF2, 29 differences between them of over 0.2 eV (0.87 on average) were 58% off, and 86% had the right sign. So rev-vdW-DF2 missed our pass mark (0.2 eV and 25%, with differences under 50% off and 85% right in sign). RPBE met it. Trends between faces are barely tested. No measured case had a halogen, a precursor or a large ligand, or was on Mo or a silicide.", "In all 26 whole reactions that were checked against tabulated enthalpies (of metal halides, carbonyls and RuO₄), all four methods put the way from the gaseous precursor to the film too far uphill, by a mean 1.6 to 1.9 eV a molecule (47% to 57% of the mean size). Their spread doesn't show this error, and how it's shared among the steps is unknown.", "That check is of clean faces. Among spectators only two values were checked, water's binding among O on Ru and CO's barrier to burning among O on Rh (with 0.44 of a layer, against the measured 0.5), and the mean absolute error was 0.18 eV (20% of the mean size) in rev-vdW-DF2, 0.33 (37%) in r²SCAN+rVV10, 0.18 (21%) in optB88-vdW and 0.27 (30%) in RPBE. These are too few for a pass.", "A lower arrangement may exist. A fragment that is no step's reactant has seldom had such a start.", "Of 161 random states and tops on covered faces, a search twice as long from another seed found one lower by over 0.1 eV for 29 (18%), by 1.12 eV at most, and only a higher one for 25. It found one for 1 of the 2 that had none.", "In 14 random cases with no spin in the narrower cells, VASP's r²SCAN+rVV10 gave the saddles' heights over their two ends within 0.008 eV of this program's on average (1.0% of their mean size), and 0.04 eV at worst."], "outcome": "The top is a saddle that was converged on DFT's forces, with a negative curvature along its mode. DFT relaxations from its two sides gave the structures before and after it. Those could stop at 0.05 eV/Å, so either may be a shelf and no true minimum.", "top_above_the_reactants_eV": {"covered": {"rev-vdW-DF2": 0.25, "r²SCAN+rVV10": 0.33, "optB88-vdW": 0.23, "RPBE": 0.2, "range": "0.13 eV, 51% of their mean size (0.10 eV without RPBE)"}, "clean": {"rev-vdW-DF2": 0.36, "r²SCAN+rVV10": 0.08, "optB88-vdW": 0.25, "RPBE": 0.33}}, "top_above_the_free_molecule_eV": {"covered": {"rev-vdW-DF2": -1.27, "r²SCAN+rVV10": -1.05, "optB88-vdW": -1.23, "RPBE": 0.78, "range": "2.05 eV, 189% of their mean size (0.22 eV without RPBE)", "signs": "differ, but only by RPBE's"}, "clean": {"rev-vdW-DF2": -2.22, "r²SCAN+rVV10": -2.57, "optB88-vdW": -2.19, "RPBE": -0.52}}, "rise_of_the_top_from_the_clean_face_eV": {"rev-vdW-DF2": 0.95, "r²SCAN+rVV10": 1.52, "optB88-vdW": 0.95, "RPBE": 1.31, "range": "0.57 eV, 48% of their mean size (0.57 eV without RPBE)", "signs": "agree"}, "entrance": "PET-MAD pressed the molecule through the layer onto the slab and lifted it off in several ways, and DFT relaxed only the highest point of the lowest one or two, with the height of its centre held and springs that keep its bonds from stretching far, which can raise it. A point whose layer then moved by over 0.8 Å is passed over, so the easiest way in may be lower. It lay 3.9 Å from the slab, and at -0.36 eV against the free molecule in rev-vdW-DF2. So no clear barrier over the gas was seen, but the potential may hide one further in.", "rates": {"about": "By transition-state theory, at kT/h over the highest in free energy of the top and the two sides, with no tunnelling, diffusion or count of equivalent paths. Where two fragments meet, a constant is per site, and is to be multiplied by both coverages. The adsorbate's atoms vibrate harmonically on a rigid slab, with imaginary modes and those under 50 cm⁻¹ raised to that, which understates the entropy of what is loosely bound. They leave out the layer's own vibrations and the entropy of its arrangements. The products apart have no energy here, so no rise to them is counted.", "°C": [200, 300, 400], "forward": {"rev-vdW-DF2_zero_point_change_to_the_top_eV": -0.01, "rev-vdW-DF2_prefactor_over_the_top_at_300_°C_per_s": "6.2e+12", "log10_rate_constant_per_s": {"rev-vdW-DF2": [10.2, 10.7, 11.0], "r²SCAN+rVV10": [9.4, 10.1, 10.5], "optB88-vdW": [10.5, 10.9, 11.2], "RPBE": [10.8, 11.2, 11.4], "range": [1.4, 1.1, 0.9], "range_without_RPBE": [1.1, 0.8, 0.7]}}, "from_the_gas": {"about": "Of an ideal gas that is trapped at every collision, and then either leaves or takes this step, on 15 sites a nm². It assumes a free way to where the path begins, which may be a ready hole in the layer, so the real chance may be orders of magnitude lower.", "collisions_per_site_and_s_at_10_Pa": [4900.0, 4500.0, 4100.0], "log10_chance_per_collision_if_the_way_in_is_free": {"rev-vdW-DF2": [0.0, 0.0, 0.0], "r²SCAN+rVV10": [0.0, 0.0, 0.0], "optB88-vdW": [0.0, 0.0, 0.0], "RPBE": [-15.2, -13.6, -12.4], "range": [15.2, 13.6, 12.4], "range_without_RPBE": [0.0, 0.0, 0.0]}}}, "in_rev-vdW-DF2": {"apart": {"NbCl5*": "Nb to 3 Nb and 2 Si; Cl to 1 Nb (×3); Cl to 1 Si"}, "along_the_path": {"before": {"eV_against_the_top_on_the_structures_mesh": -0.16, "parting_Nb1–Cl3_Å": 2.62, "bonded": "Nb to 3 Nb and 2 Si; Cl to 1 Nb (×3); Cl to 1 Si"}, "top": {"eV_against_the_top_on_the_structures_mesh": 0.0, "parting_Nb1–Cl3_Å": 3.21, "bonded": "Nb to 3 Nb and 2 Si; Cl to 1 Nb (×3); Cl to 1 Si"}, "after": {"eV_against_the_top_on_the_structures_mesh": -0.28, "parting_Nb1–Cl3_Å": 3.97, "bonded": "Nb to 3 Nb and 2 Si; Cl to 1 Nb (×2); Cl to 1 Nb and 1 Si; Cl to 1 Si"}}, "at_the_top": {"bonds_to_the_slab_Å": {"Nb1–Si(s)": [2.5, 2.6], "Nb1–Nb(s)": [3.35, 3.41, 3.51], "Cl2–Nb(s)": [2.53], "Cl3–Nb(s)": [2.59], "Cl5–Nb(s)": [2.6], "Cl6–Si(s)": [2.24]}, "own_bonds_Å": {"Nb1–Cl2": 2.53, "Nb1–Cl4": 2.34, "Nb1–Cl5": 2.45, "Nb1–Cl6": 2.57}, "bader_charge_e": -1.35, "bader_charges_e": {"Nb1": 1.54, "Cl2": -0.57, "Cl3": -0.6, "Cl4": -0.52, "Cl5": -0.57, "Cl6": -0.64}, "work_function_eV": {"the_layer_alone": 4.55, "with_it": 5.26}, "wavenumbers_cm-1": "106i 67 79 95 108 126 133 152 178 182 193 213 224 239 260 285 295 362", "to_the_nearest_spectators_Å": ["Cl5–H(l) 2.53", "Cl3–H(l) 2.76", "Cl5–H(l) 2.78"], "structure_Å": "Nb1 0.00 0.00 1.24; Cl2 2.36 -0.79 1.68; Cl3 -2.58 -1.91 1.28; Cl4 -0.24 -0.41 3.53; Cl5 1.17 2.15 1.44; Cl6 -2.09 1.44 1.62; Nb(s) -2.14 -1.32 -1.21; Nb(s) 1.04 2.19 -1.16; Nb(s) 2.53 -0.71 -0.84; Si(s) -1.50 1.18 -0.52; Si(s) 0.20 -2.04 -0.19; H(l) 1.57 4.61 1.04; H(l) -3.50 -0.09 -0.59; H(l) -0.44 3.37 -0.48"}}, "notes": ["In RPBE the reactant lies above the free molecule at this structure, so barriers and rates from that state mean little there."], "doubts": ["Some of these results are doubtful; see the notes after them."], "notes_on_the_results": {"doubts": ["NbCl5*, with the layer, moves an atom of the slab by about 0.98 Å, so it doesn't simply lie on the face as that was cut.", "On PET-MAD 14 of 112 starts of NbCl5* on the clean face broke up, so it may split as it lands. Its state is only the lowest that stayed whole.", "The top, with the layer, moves an atom of the slab by about 0.93 Å, so it doesn't simply lie on the face as that was cut.", "The clean face's top moves an atom of the slab by 1.15 Å, so it doesn't simply lie on the face as that was cut."]}, "run_times": ["a search for a fragment's layers with the learned potential PET-MAD (123 atoms): 2,771 s on 16 vCPUs (AMD EPYC).", "anneals by molecular dynamics, and relaxations with a learned potential, and not DFT (102 atoms): 114 s on one shared H100.", "relaxations with a learned potential, and not DFT (102 atoms): 1 s on one shared H100.", "rev-vdW-DF2 relaxation of a slab in our DFT code, 5 runs (102 atoms): 50 to 298 s each on 16 vCPUs (AMD EPYC, Intel Xeon).", "rev-vdW-DF2 single point on a slab in our DFT code, with a search for lower electronic states, 4 runs (102 to 108 atoms): 20 to 383 s each on 16 vCPUs (AMD EPYC, Intel Xeon).", "a search for a fragment's poses with the learned potential PET-MAD (93 atoms): 1,149 s on 16 vCPUs (AMD EPYC).", "a search for a step's saddles with the learned potential PET-MAD, 2 runs (93 to 108 atoms): 926 to 1,469 s each on 16 vCPUs (AMD EPYC).", "a search for a fragment's poses among spectators with the learned potential PET-MAD (108 atoms): 693 s on 16 vCPUs (Intel Xeon).", "rev-vdW-DF2 search for a saddle and its ends in our DFT code, with the learned potential PET-MAD choosing the steps (108 atoms): 2,271 s on 16 vCPUs (Intel Xeon).", "r²SCAN+rVV10 single point on a slab in our DFT code, with a search for lower electronic states, 2 runs (102 to 108 atoms): 203 to 298 s each on 16 vCPUs (AMD EPYC, Intel Xeon).", "optB88-vdW single point on a slab in our DFT code, with a search for lower electronic states, 2 runs (102 to 108 atoms): 44 to 49 s each on 16 vCPUs (AMD EPYC).", "RPBE single point on a slab in our DFT code, with a search for lower electronic states, 2 runs (102 to 108 atoms): 34 to 91 s each on 16 vCPUs (AMD EPYC, Intel Xeon).", "rev-vdW-DF2 force constants of an adsorbate by finite differences in our DFT code (108 atoms): 1,008 s on 16 vCPUs (Intel Xeon)."]}